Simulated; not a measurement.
{"formula": "Co2Ni5Ir", "space_group": "Immm", "property": "Bader charges", "method": {"name": "r²SCAN, with Bader's analysis of the density", "program": "our DFT code", "known_error": "In our tests on over 100 crystals, our DFT code's and VASP's mean charges of an element differed by 0.01 e in the median, and by about 0.3 e at most, in perchlorates, where our DFT code's match a calculation with all the electrons."}, "notes": ["A Bader charge is not an oxidation state: in a salt it's usually smaller, and in an alloy it also counts how the atoms share the space.", "Our own script averages the atoms' charges, and gives any maximum of the density on a bond between two like atoms of a non-metal or metalloid to those atoms.", "Electrons between the atoms, as in an electride, count as an atom's unless the density has a maximum there.", "The values leave out spin–orbit coupling.", "The remaining notes are on the crystal's structure and ground state.", "r²SCAN puts the magnetic metals Cr, Fe and Co too low in energy beside many of their compounds, so one that has been made can seem unstable, most of all where that element is among its competing phases.", "r²SCAN can give a metal moments that are too large, or that the real one lacks, and can choose the wrong order."], "values": {"mean_charges_e": {"Co": 0.22, "Ni": 0.02, "Ir": -0.52}, "mean_basin_volumes_Å3": {"Co": 10.2, "Ni": 10.6, "Ir": 16.2}}, "structure": {"cell": {"a": 2.492, "b": 7.691, "c": 9.347}, "sites": [["Co", "4i", 0, 0, 0.2542], ["Ni", "2a", 0, 0, 0], ["Ni", "8l", 0, 0.27, 0.3706], ["Ir", "2d", 0.5, 0, 0.5]], "relaxed_in": "r²SCAN", "starting_structure": "a calculated one from the Alexandria database"}, "ground_state": {"method": "r²SCAN", "program": "our DFT code", "energy_above_hull_meV_per_atom": 92, "magnetic_order": "ferromagnetic"}, "run_times": {"this_property": ["Our DFT code, r²SCAN single point with Bader charges (8 atoms, 1,029 k-points, spin-polarised): 44 s on 16 vCPUs (Intel Xeon)."]}}